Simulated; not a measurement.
{"formula": "CeO2", "space_group": "Fm-3m", "property": "the optical frequencies, with the atoms that move in each", "method": {"name": "lattice dynamics at Γ, starting from the crystal as relaxed in vdW-DF2", "program": "VASP 6.6.1", "run_in": "vdW-DF2", "as_run": ["VASP calculated the vibrations at Γ from displacements in vdW-DF2, for the relaxed crystal."], "in_general": "The harmonic frequencies at the zone centre of the primitive cell are calculated in the ground state's own method and magnetic order, for a metal or an insulator. They leave out the longitudinal shift, anharmonicity and the rest of the zone, so they can't show that a crystal is stable. Against 15 or more crystals' measurements, r²SCAN's and HSE06's highest frequency was typically 2 or 3% off, more if soft. Our DFT code gives the force constants, or VASP the forces on displaced atoms, from which our own scripts take them. The scripts impose the crystal's symmetry and the acoustic sum rule, and find the modes."}, "notes": ["VASP calculated the vibrations at Γ from displacements in vdW-DF2, for the relaxed crystal."], "structure": {"cell": {"a": 5.587}, "sites": [["Ce", "4a", 0, 0, 0], ["O", "8c", 0.25, 0.25, 0.25]], "relaxed_in": "vdW-DF2", "starting_structure": "a measured one from the Crystallography Open Database"}, "values": {"lowest_optical_vibration_at_Γ_in_cm⁻¹": 247, "highest_vibration_at_Γ_without_the_longitudinal_shift_in_cm⁻¹": 406}, "notes_on_the_results": {"notes": ["Optical vibrations at Γ in cm⁻¹, each with the element that has the largest share of its kinetic energy: 247 (×3, 81% O), 406 (×3, 100% O). In a polar crystal these are the transverse frequencies.", "Each element's frequency in cm⁻¹, if one of its atoms moved in every primitive cell, all in step, with the other atoms held, as a root mean square over sites and directions: Ce 106 and O 327. That leaves out the forces between an atom and its own copies, the nearest 4.0 Å away, so an atom that moved alone could be far faster. The root mean square of all the frequencies at Γ, with the three acoustic ones as zero, is 274 cm⁻¹."]}, "run_times": {"this_calculation": ["VASP, vdW-DF2 forces in one displaced cell for Γ phonons, 2 runs (3 atoms, 7×7×7 k-mesh): 39 to 49 s each on 16 vCPUs (AMD EPYC)."]}}